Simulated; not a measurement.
{"formula": "Ce(HCO2)3", "space_group": "R3m", "property": "effective masses", "method": {"name": "r²SCAN+U without spin–orbit coupling or phonons, as the bare bands' conductivity masses, averaged over each edge's carriers at 300 K", "program": "The DFT code and BoltzTraP2 26.3.1"}, "notes": ["A carrier's mass is the harmonic mean over directions.", "The distance to the next band is the least at one k-point, among the states within 0.1 eV of the edge.", "A density-of-states mass is that of one band with both spins which would hold as many carriers.", "The moments are held in their order, which a real crystal may have lost at 300 K. Another order, even of nearly the same energy, can halve or double a heavy mass.", "Values are capped at 50 mₑ. A heavier mass is only rough, and the interpolation's noise can make it far too light.", "These masses can depend strongly on the U, and with the same U two codes differed by a quarter in one of our tests. Real carriers in such a crystal may hop as small polarons, which are left out.", "Coordinates of k are in the reciprocal axes of the conventional cell.", "The remaining notes are on the crystal's structure and ground state.", "In our tests on UO₂, CeO₂ and CeF₃, the gap in r²SCAN+U was about 1 to 3 eV too narrow (against the measured gaps in Chen and Kaltsoyannis, J. Phys. Chem. C 126, 11426, 2022; Lukens et al., Chemical Science, 2023; and Itoh et al., Journal of Luminescence, 2009).", "r²SCAN+U can choose the wrong magnetic order, or give one to a crystal that really has none."], "caution": "Some of these results are doubtful; see the notes after them.", "structure": {"cell": {"a": 10.676, "c": 4.128}, "sites": [["Ce", "3a", 0, 0, 0], ["H", "9b", 0.1617, 0.8383, 0.461], ["C", "9b", 0.1804, 0.8196, 0.2085], ["O", "9b", 0.1345, 0.8655, 0.9859], ["O", "9b", 0.2482, 0.7518, 0.1637]], "relaxed_in": "r²SCAN+U (U = 1 eV on Ce)", "starting_structure": "a measured one from the Crystallography Open Database"}, "values": {"electron_mass_mₑ": 41, "electron_masses_by_direction_mₑ": {"in the ab plane": "over 50", "along c": 23}, "electron_density_of_states_mass_mₑ": 20, "effective_density_of_conduction_states_at_300_K_per_cm3": 2.3e+21, "conduction_bottom_at": "zone-boundary point k = (0.5, 0, 0.5)", "distance_to_the_next_conduction_band_of_its_spin_eV": 0.01, "distance_to_the_conduction_bottom_of_the_other_spin_eV": 0.63, "hole_mass_mₑ": "over 50", "hole_masses_by_direction_mₑ": {"in the ab plane": "over 50", "along c": 26}, "hole_density_of_states_mass_mₑ": 18, "effective_density_of_valence_states_at_300_K_per_cm3": 1.9e+21, "valence_top_at": "near zone-boundary point k = (1, 0, 0)", "distance_to_the_next_valence_band_of_its_spin_eV": 2.05, "distance_to_the_valence_top_of_the_other_spin_eV": 2.12}, "ground_state": {"method": "r²SCAN+U", "program": "dft", "energy_above_hull_meV_per_atom": 121, "magnetic_order": "ferromagnetic", "kind_of_order_is_decided_in_this_method": false}, "notes_on_the_results": {"notes": ["Electrons, whose edge lies at the zone-boundary point k = (0.5, 0, 0.5): 66 mₑ in the ab plane and 23.3 along c, with a harmonic mean of 40.8. Their density-of-states mass, that of one band with both spins which would hold as many carriers as all their valleys do, is 20.4 mₑ. At the edge's own wavevector, the next band of its spin lies 0.09 eV higher. Among the states within 0.1 eV of the edge, that vertical distance falls to about 0.01 eV. The other spin's edge lies about 0.63 eV higher.", "Holes, whose edge lies at a point near the zone-boundary point k = (1, 0, 0): 170 mₑ in the ab plane and 26.5 along c, with a harmonic mean of 60. Their density-of-states mass, that of one band with both spins which would hold as many carriers as all their valleys do, is 17.9 mₑ. At the edge's own wavevector, the next band of its spin lies 2.82 eV lower. Among the states within 0.1 eV of the edge, that vertical distance falls to about 2.05 eV. The other spin's edge lies about 2.12 eV lower.", "HSE06 puts the conduction bottom at zone-boundary point k = (0, 1, 0.5), so the electrons' masses may differ from these.", "The gap of these bands, 1.93 eV, is well under HSE06's, 4.33, so their edges may be other states than the real ones, or have other shapes.", "The conduction band may be cerium's 4f, which r²SCAN misplaces.", "The remaining notes are on the crystal's structure and ground state.", "The magnetic order is undecided, since the lowest states are too close to rank with confidence.", "The gap depends on the order: in r²SCAN+U and on the same k-points, another state, with opposed spins and no net moment, has a gap that is 0.07 eV wider."], "on_the_method": {"known_error": "We have no test on magnets or on bands as narrow as its electrons' and holes', whose masses depend strongly on the functional and the U, and whose real carriers often hop as small polarons."}}, "run_times": {"this_property": ["r²SCAN+U single point with band energies, 5 runs (13 atoms, 320 k-points, spin-polarised): from 27 s (bands at 2 k-points) to 51 s (bands at 320 k-points) on 16 vCPUs (AMD EPYC), summing to 3.1 min.", "BoltzTraP2, band interpolation and Boltzmann transport (13 atoms, 4 bands, 81 irreducible k-points): 4 s on 4 vCPUs (Intel Xeon).", "Together these used 50 vCPU-minutes."]}}